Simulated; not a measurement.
{"formula": "ScInSe2", "space_group": "R3m", "property": "surface energy and work function", "of": {"face": "(1 0 -1 1)", "terminations": ["Se, with In at 0.77 Å beneath it as cut", "Se, with Sc at 1.32 Å beneath it as cut"]}, "method": {"name": "r²SCAN+rVV10 on a slab", "program": "dft", "known_error": "In our r²SCAN tests, work functions were 0.2 eV too low on average and up to 0.7 (37 faces of 16 crystals), and five elements' mean surface energies within 21% of measurement; compounds' are untested."}, "notes": ["The surface stress is rough: in our test on one face of a metal, it went from 0.8 to 1.9 N/m with the mesh and the thickness.", "The cut breaks 9.9 In–Se (3.21 to 3.24 Å) and 6.6 Sc–Se (2.71 to 2.72 Å) bonds per nm², for the two new faces together.", "The slab's two sides differ, so its energy and stress are their means, and any pair of numbers is in the order of the terminations.", "The slab is bare and stoichiometric. A learned potential (PET-OMat) chose its cut and starting positions, from which r²SCAN+rVV10 relaxed it, with its middle held. A reconstruction may have been missed, and no other thickness was tried."], "caution": "Some of these results are doubtful; see the notes after them.", "values": {"mean_surface_energy_J_per_m2": 0.58, "work_function_eV": null, "mean_tensile_surface_stress_averaged_over_directions_N_per_m": 0.4, "outer_atoms_move_out_from_slab_middle_A": [{"Se": 0.1}, {"Se": 0.03}]}, "structure": {"cell": {"a": 3.869, "c": 23.192}, "sites": [["Sc", "3a", 0, 0, 0], ["In", "3a", 0, 0, 0.168], ["Se", "3a", 0, 0, 0.3999], ["Se", "3a", 0, 0, 0.6007]], "relaxed_in": "r²SCAN+rVV10", "starting_structure": "a calculated one from the Alexandria database", "slab": {"atoms": 20, "thickness_A": 16.6, "surface_cell": {"a": 3.87, "b": 8.05, "gamma": 103.9}}}, "ground_state": {"method": "r²SCAN+rVV10", "program": "dft", "energy_above_hull_meV_per_atom": 46, "magnetic_order": "none"}, "notes_on_the_results": {"notes": ["The crystal has next to no gap, but the slab has one of 0.29 eV, and its Fermi level is taken at the middle of that. So its levels are unreliable, and aren't given as values.", "Relaxing moves In atoms by up to 1.0 Å, so the values are of a face that has rearranged, and may no longer end as it was cut.", "The remaining notes are on the crystal's structure and ground state.", "Another structure of this formula, one built by analogy with a form of TlScSe₂, in space group R-3m, lies 10 meV per atom below the crystal.", "In r²SCAN+rVV10, a gap as narrow as this crystal's is often half the real one, or less."]}, "run_times": {"this_property": ["The learned potential PET-OMat, first guess at the structure, which DFT may not use (4 atoms): 10 s on 4 vCPUs (AMD EPYC).", "The learned potential PET-OMat, screening and relaxations of candidate slabs, 3 runs (at most 128 atoms): from 54 s (1 face) to 2.0 min (12 faces) on 16 vCPUs (AMD EPYC), summing to 4.0 min.", "r²SCAN+rVV10 relaxation in a fixed cell, 4 runs (cell with vacuum): from 46 s (16 atoms, 60 k-points, 5 steps) to 3.4 min (40 atoms, 25 k-points, 8 steps) on 16 vCPUs (AMD EPYC), summing to 6.9 min.", "r²SCAN+rVV10 single point, 6 runs: from 37 s (8 atoms, 1,029 k-points) to 2.2 min (40 atoms, 49 k-points, cell with vacuum) on 16 vCPUs (AMD EPYC), summing to 6.2 min.", "r²SCAN+rVV10 single point, 2 runs (4 atoms): 78 s (1,960 k-points) and 84 s (2,058 k-points) on 4 vCPUs (AMD EPYC).", "r²SCAN+rVV10 single point with band energies, 3 runs (cell with vacuum): from 59 s (16 atoms, 126 k-points, bands at 26 k-points) to 3.8 min (40 atoms, 49 k-points, bands at 20 k-points) on 16 vCPUs (AMD EPYC), summing to 6.2 min.", "Together these used 6.4 vCPU-hours.", "These runs were for 4 cuts of its faces together."]}}